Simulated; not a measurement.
{"formula": "TlHSeO4", "space_group": "P2_1/m", "property": "electric field gradients and quadrupole couplings", "method": {"name": "r²SCAN", "program": "dft", "known_error": "In our tests on 74 crystals, 83 quadrupole couplings of various elements lay typically 10% from the measured ones, and within 25% four times in five, though small ones can be far off."}, "notes": ["The gradients are for atoms at rest. Vzz is the tensor's principal value of largest size. A coupling is the size of eQVzz/h, for the isotope's tabulated quadrupole moment Q (Stone, IAEA, INDC(NDS)-0833, 2021). A site's number counts its element's sites in the structure's order.", "Spin–orbit coupling is left out, which can move the gradients at and beside Tl. In our tests it moved some heavy elements' by next to nothing, and Bi's in Bi₂Se₃ by over half.", "We haven't compared a gradient at Tl with measurement, so the known error doesn't cover it.", "Our tests had no ²H. Where water or a CH₃, NH₃ or NH₄ group turns, a measured coupling is an average, and can be far smaller.", "The remaining notes are on the crystal's structure and ground state.", "The gap in r²SCAN is typically 20 to 30% too narrow, by our tests."], "caution": "Some of these results are doubtful; see the notes after them.", "structure": {"cell": {"a": 5.386, "b": 5.859, "c": 6.931, "beta": 99.97}, "sites": [["Tl", "2e", 0.5012, 0.25, 0.7155], ["H", "2a", 0, 0, 0], ["Se", "2e", 0.9853, 0.25, 0.273], ["O", "2e", 0.2932, 0.25, 0.3181], ["O", "2e", 0.8501, 0.25, 0.4631], ["O", "4f", 0.1162, 0.5221, 0.8674]], "relaxed_in": "r²SCAN", "starting_structure": "a calculated one, made by putting other elements into a structure from the Materials Project or the Crystallography Open Database and relaxing it with the learned potential PET-OMat"}, "values": {"sites": {"Tl": {"Vzz_1e21_V_per_m2": -4.43, "asymmetry": 0.42}, "H": {"Vzz_1e21_V_per_m2": 0.45, "asymmetry": 0.97, "isotope": "2H", "quadrupole_coupling_size_MHz": 0.031, "highest_NQR_line_MHz": 0.031}, "Se": {"Vzz_1e21_V_per_m2": -7.01, "asymmetry": 0.9}, "O1": {"Vzz_1e21_V_per_m2": 17.4, "asymmetry": 0.02, "Vzz_axis": "towards a neighbouring Se", "isotope": "17O", "quadrupole_coupling_size_MHz": 10.8, "highest_NQR_line_MHz": 3.23}, "O2": {"Vzz_1e21_V_per_m2": 18.5, "asymmetry": 0.04, "Vzz_axis": "towards a neighbouring Se", "isotope": "17O", "quadrupole_coupling_size_MHz": 11.4, "highest_NQR_line_MHz": 3.43}, "O3": {"Vzz_1e21_V_per_m2": 15.9, "asymmetry": 0.51, "Vzz_axis": "towards a neighbouring Se", "isotope": "17O", "quadrupole_coupling_size_MHz": 9.86, "highest_NQR_line_MHz": 2.83}}}, "ground_state": {"method": "r²SCAN", "program": "dft", "energy_above_hull_meV_per_atom": 27, "magnetic_order": "none"}, "notes_on_the_results": {"notes": ["By Löwdin's projections, O1's p orbital along the axis of Vzz holds 1.34 electrons, and the two across it 1.78 each on average; O2's p orbital along the axis of Vzz holds 1.34 electrons, and the two across it 1.80 each on average; O3's p orbital along the axis of Vzz holds 1.37 electrons, and the two across it 1.78 each on average. These counts move charge from anions to cations, so they compare only between sites with like neighbours, and to about 0.03 electron. In our tests such counts followed large changes of a gradient, but not always those of about 10%.", "Where the asymmetry is near 1, Vzz's sign and axis say little.", "The remaining notes are on the crystal's structure and ground state.", "Another structure of this formula, one built by analogy with a form of GaHSeO₄, in space group Pnma, lies 23 meV per atom below the crystal."]}, "run_times": {"this_property": ["r²SCAN single point with electric field gradients (14 atoms, 200 k-points): 8 s on 16 vCPUs (Intel Xeon).", "r²SCAN single point (14 atoms, 200 k-points): 10 s on 16 vCPUs (Intel Xeon).", "Together these used 4.8 vCPU-minutes."]}}